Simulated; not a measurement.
{"formula": "Y3Ir3Zn", "space_group": "Cmcm", "property": "Bader charges", "method": {"name": "r²SCAN, with Bader's analysis of the density", "program": "our DFT code", "known_error": "In our tests on over 100 crystals, our DFT code's and VASP's mean charges of an element differed by 0.01 e in the median, and by about 0.3 e at most, in perchlorates, where our DFT code's match a calculation with all the electrons."}, "notes": ["Sites are numbered by element in the order of the structure's list, and are given only where an element's atoms differ by 0.05 e or more.", "A Bader charge is not an oxidation state: in a salt it's usually smaller, and in an alloy it also counts how the atoms share the space.", "Our own script averages the atoms' charges, and gives any maximum of the density on a bond between two like atoms of a non-metal or metalloid to those atoms.", "Electrons between the atoms, as in an electride, count as an atom's unless the density has a maximum there.", "The values leave out spin–orbit coupling."], "structure": {"cell": {"a": 4.148, "b": 10.144, "c": 13.656}, "sites": [["Y", "4c", 0, 0.0164, 0.25], ["Y", "8f", 0, 0.3002, 0.1037], ["Ir", "4c", 0, 0.734, 0.25], ["Ir", "8f", 0, 0.4094, 0.5903], ["Zn", "4a", 0, 0, 0]], "relaxed_in": "r²SCAN", "starting_structure": "a calculated one from the Alexandria database"}, "values": {"mean_charges_e": {"Y": 1.68, "Ir": -1.71, "Zn": 0.09}, "charges_of_unlike_sites_e": {"Ir1": -1.86, "Ir2": -1.64}, "mean_basin_volumes_Å3": {"Y": 15.3, "Ir": 27.4, "Zn": 15.6}}, "ground_state": {"method": "r²SCAN", "program": "our DFT code", "energy_above_hull_meV_per_atom": 12, "magnetic_order": "none"}, "run_times": {"this_property": ["Our DFT code, r²SCAN single point with Bader charges (14 atoms, 324 k-points): 26 s on 16 vCPUs (AMD EPYC)."]}}